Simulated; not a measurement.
{"material": "Ba₀.₅Sr₀.₅Hf₀.₂₅Ti₀.₇₅O₃/SrSnO₃ on GdScO₃(001)", "family": "junctions of perovskite oxides", "design": {"substrate": "GdScO3", "face": "001", "first": "Ba0.5Sr0.5Hf0.25Ti0.75O3", "second": "SrSnO3"}, "junction": "Ba₀.₅Sr₀.₅Hf₀.₂₅Ti₀.₇₅O₃/SrSnO₃ on GdScO₃(001)", "structure": "perovskite", "substrate": "GdScO₃", "face": "(001)", "method": {"program": "dft", "version": "0.2.0 for most permittivities and relaxations of superlattices", "settings": "PAW at 520 eV. Each layer is relaxed in r²SCAN as a strained bulk crystal. Its band edges are those of a dielectric-dependent hybrid, which is PBE0 with its share of exact exchange set once to the inverse of the layer's electronic permittivity in r²SCAN. r²SCAN adds the shifts from a finer k-mesh and from spin–orbit coupling. The potentials at the atoms of an r²SCAN superlattice line up the two layers, whose middles are held while the interfaces relax, and the barriers are the mean of its two interfaces'."}, "check_against_measurements": {"summary": "The barrier for holes was compared with five measured junctions (Schafranek et al., 2011; Treske et al., 2015; Baniecki et al., 2017; Kim et al., 2019; Hoffmann et al., 2026), which are too few for a verdict. Two of the five are photoemission values that their authors think 0.3 and 0.4 eV too small, and two more junctions were left out since laboratories disagree. Its mean error was 0.58 eV in a value, more than the measured values' mean size of 0.34 eV, and 0.43 eV in a change between two junctions, which beats predicting no change (0.73 eV) only through one of the five. Two barriers calculated as 1.1 eV were measured as 0.16 and 0.30 eV, and one calculated as −0.54 eV as 0.15 eV. HSE06, which hadn't been chosen beforehand, did better on the same five, with 0.37 eV in a value and 0.16 eV in a change. The barrier for electrons did worse than predicting no change, with a mean error of 1.2 eV on six junctions, whose values were derived from valence offsets and gaps, or from tunnelling fits that their authors call underestimates (Kim et al., 2017 and 2019; Cho et al., 2021). Alloys and the gaps are unchecked.", "properties": {"barrier for holes": {"bar": "missed, with too few cases, an error in a change of 0.43 eV, against a bar of 0.35 and 0.73 for predicting no change, and an error in a value of 0.58 eV, against a bar of 0.17", "least_change_taken_as_resolved": "0.75 eV"}}, "failed": {"barrier for electrons": "an error in a change of 0.83 eV, against a bar of 0.13 and 0.27 for predicting no change"}}, "warnings": "An alloy is one small ordered cell, the interfaces are undoped, and the atoms don't vibrate. Whether a layer could be grown, or would relax its strain, separate or take another structure, is untested. Each bulk layer keeps a centre of inversion, so a ferroelectric is calculated unpolarised. The superlattice's free planes can polarise. In five junctions with a titanate, barring their moves in the plane changed the r²SCAN line-up by up to 0.05 eV. Relaxed in the DFT code's r²SCAN, eleven alloys' lattice constants lay from 0.1% below to 0.8% above the interpolated ones, so an alloy's strains can be out by that much. Two B cations in equal amounts are in rock-salt order, whose gap may be far from a random alloy's. The layers share an AO plane at one interface and a BO₂ plane at the other, and the barriers are the mean of the two. Those planes leave no charge even where the cations' valences differ, so any electron gas is left out.", "definitions": "The barrier for electrons is the second layer's conduction edge less the first's, and that for holes is the first's valence edge less the second's. Of the four methods, the last is the result, and the only one that the check against measurements speaks of. The substrate only sets the lattice in the plane. Strain is positive under tension, against a lattice that in an alloy is interpolated linearly between calculated ones.", "barriers_from_the_first_layer_into_the_second_eV": {"r²SCAN": {"electrons": 0.206, "holes": 0.271}, "HSE06": {"electrons": -0.042, "holes": 0.378}, "dielectric-dependent hybrid": {"electrons": 0.154, "holes": 0.772}, "that hybrid with spin–orbit coupling": {"electrons": 0.16, "holes": 0.775}}, "calculated_alignment": "straddling (type I)", "layers": [{"material": "Ba₀.₅Sr₀.₅Hf₀.₂₅Ti₀.₇₅O₃", "is_an_ordered_model_of_an_alloy": true, "strains_along_the_cell_vectors_in_the_plane_percent": [-0.87, -0.87], "principal_strains_in_the_plane_percent": [-0.87, -0.87], "strain_along_the_growth_percent": 0.79, "mean_bonds_A": {"Hf–O": 2.054, "Ti–O": 1.972}, "mean_B_O_B_angles_degrees": {"in the plane": 175.6, "across the plane": 179.9}, "electronic_permittivity_r2scan": 5.33, "share_of_exact_exchange": 0.188, "orbitals_of_the_edges_r2scan": {"valence": {"O 2p": 0.996}, "conduction": {"Ti 3d": 0.997}}, "gap_eV": {"r²SCAN": 2.313, "HSE06": 3.392, "dielectric-dependent hybrid": 3.568, "that hybrid with spin–orbit coupling": 3.564}, "structure_before_relaxing_A": {"symbols": ["O", "O", "O", "O", "O", "O", "O", "O", "O", "O", "O", "O", "Hf", "Ti", "Ti", "Ti", "Ba", "Sr", "Ba", "Sr"], "cell": [[5.601, 0.0, 0.0], [0.0, 5.601, 0.0], [0.0, 0.0, 8.032872]], "positions": [[1.260225, 1.540275, -0.200804], [4.060725, 1.260225, 0.200804], [1.540275, 4.340775, -0.200804], [4.340775, 4.060725, 0.200804], [0.280074, 0.0, 2.008218], [2.520426, 2.8005, 2.008218], [1.260225, 1.540275, 4.21724], [4.060725, 1.260225, 3.815632], [1.540275, 4.340775, 4.21724], [4.340775, 4.060725, 3.815632], [-0.280074, 0.0, 6.024654], [3.080574, 2.8005, 6.024654], [0.0, 0.0, 0.0], [2.8005, 2.8005, 0.0], [0.0, 0.0, 4.016436], [2.8005, 2.8005, 4.016436], [2.8005, 0.0, 2.008218], [0.0, 2.8005, 2.008218], [2.8005, 0.0, 6.024654], [0.0, 2.8005, 6.024654]]}, "structure_after_relaxing_A": {"symbols": ["O", "O", "O", "O", "O", "O", "O", "O", "O", "O", "O", "O", "Hf", "Ti", "Ti", "Ti", "Ba", "Sr", "Ba", "Sr"], "cell": [[5.601, 0.0, 0.0], [0.0, 5.601, 0.0], [-0.000302, -0.000158, 8.054192]], "positions": [[1.337419, 1.544453, 8.052987], [4.092456, 1.375674, -0.00035], [1.508241, 4.225168, 8.054541], [4.263278, 4.056389, 0.001204], [0.000341, 0.001111, 2.077484], [2.799824, 2.799605, 2.041899], [1.390807, 1.409159, 4.028055], [4.235692, 1.43478, 4.027456], [1.365005, 4.166062, 4.026736], [4.20989, 4.191683, 4.026136], [5.600356, -0.001269, 5.976707], [2.800873, 2.801236, 6.012293], [0.0, -0.0, 0.0], [2.8005, 2.8005, 0.0], [-0.000151, -7.9e-05, 4.027096], [2.800349, 2.800421, 4.027096], [2.80054, -0.000188, 2.055146], [0.000159, 2.800326, 2.075475], [2.800158, 3e-05, 5.999046], [-0.000462, 2.800516, 5.978717]]}}, {"material": "SrSnO₃", "is_an_ordered_model_of_an_alloy": false, "strains_along_the_cell_vectors_in_the_plane_percent": [-2.13, -2.13], "principal_strains_in_the_plane_percent": [-2.13, -2.13], "strain_along_the_growth_percent": 2.54, "mean_bonds_A": {"Sn–O": 2.045}, "mean_B_O_B_angles_degrees": {"in the plane": 154.7, "across the plane": 176.9}, "electronic_permittivity_r2scan": 3.93, "share_of_exact_exchange": 0.254, "orbitals_of_the_edges_r2scan": {"valence": {"O 2p": 0.987, "Sr 4p": 0.009}, "conduction": {"O 2s": 0.254, "O 2p": 0.148, "Sn 5s": 0.511, "Sr 4s": 0.007, "Sr 5s": 0.08}}, "gap_eV": {"r²SCAN": 2.791, "HSE06": 3.727, "dielectric-dependent hybrid": 4.494, "that hybrid with spin–orbit coupling": 4.499}, "structure_before_relaxing_A": {"symbols": ["O", "O", "O", "O", "O", "O", "O", "O", "O", "O", "O", "O", "Sn", "Sn", "Sn", "Sn", "Sr", "Sr", "Sr", "Sr"], "cell": [[5.601, 0.0, 0.0], [0.0, 5.601, 0.0], [0.0, 0.0, 8.199325]], "positions": [[1.260225, 1.540275, -0.204972], [4.060725, 1.260225, 0.204972], [1.540275, 4.340775, -0.204972], [4.340775, 4.060725, 0.204972], [0.280066, 0.0, 2.049831], [2.520434, 2.8005, 2.049831], [1.540275, 1.260225, 4.304634], [4.340775, 1.540275, 3.894691], [1.260225, 4.060725, 4.304634], [4.060725, 4.340775, 3.894691], [-0.280066, 0.0, 6.149494], [3.080566, 2.8005, 6.149494], [0.0, 0.0, 0.0], [2.8005, 2.8005, 0.0], [0.0, 0.0, 4.099663], [2.8005, 2.8005, 4.099663], [2.8005, 0.0, 2.049831], [0.0, 2.8005, 2.049831], [2.8005, 0.0, 6.149494], [0.0, 2.8005, 6.149494]]}, "structure_after_relaxing_A": {"symbols": ["O", "O", "O", "O", "O", "O", "O", "O", "O", "O", "O", "O", "Sn", "Sn", "Sn", "Sn", "Sr", "Sr", "Sr", "Sr"], "cell": [[5.601, 0.0, 0.0], [0.0, 5.601, 0.0], [0.0, -0.017054, 8.299272]], "positions": [[1.086829, 1.696645, 8.265345], [3.887329, 1.086801, 0.033927], [1.713671, 4.497145, 8.265345], [4.514171, 3.887301, 0.033927], [0.055596, -0.004263, 2.074818], [2.744904, 2.796237, 2.074818], [1.713671, 1.078274, 4.183563], [4.514171, 1.705172, 4.115709], [1.086829, 3.878774, 4.183563], [3.887329, 4.505672, 4.115709], [5.545404, -0.01279, 6.224454], [2.856096, 2.78771, 6.224454], [0.0, 0.0, -0.0], [2.8005, 2.8005, 0.0], [-0.0, -0.008527, 4.149636], [2.8005, 2.791973, 4.149636], [2.789943, -0.004263, 2.074818], [0.010557, 2.796237, 2.074818], [2.811057, -0.01279, 6.224454], [-0.010557, 2.78771, 6.224454]]}}], "superlattice": {"thicknesses_A": {"Ba₀.₅Sr₀.₅Hf₀.₂₅Ti₀.₇₅O₃": 22.1, "SrSnO₃": 27.0}, "atoms_held": [1, 3, 6, 8, 11, 14, 17, 20, 23, 26, 29, 31, 34, 36, 39, 42, 45, 48, 51, 53, 56, 59, 63, 66, 70, 73, 76, 79, 82, 85, 89, 92, 95, 98, 102, 105, 108, 111, 115, 118], "structure_before_relaxing_A": {"symbols": ["O", "O", "O", "O", "O", "O", "O", "O", "O", "O", "O", "O", "O", "O", "O", "O", "O", "O", "O", "O", "O", "O", "O", "O", "O", "O", "O", "O", "O", "O", "O", "O", "O", "Hf", "Hf", "Hf", "Ti", "Ti", "Ti", "Ti", "Ti", "Ti", "Ti", "Ti", "Ba", "Ba", "Ba", "Sr", "Sr", "Sr", "Ba", "Ba", "Sr", "Sr", "Sr", "O", "O", "O", "O", "O", "O", "O", "O", "O", "O", "O", "O", "O", "O", "O", "O", "O", "O", "O", "O", "O", "O", "O", "O", "O", "O", "O", "O", "O", "O", "O", "O", "O", "O", "O", "O", "O", "O", "O", "Sn", "Sn", "Sn", "Sn", "Sn", "Sn", "Sn", "Sn", "Sn", "Sn", "Sn", "Sn", "Sn", "Sr", "Sr", "Sr", "Sr", "Sr", "Sr", "Sr", "Sr", "Sr", "Sr", "Sr", "Sr", "Sr"], "cell": [[5.601, 0.0, 0.0], [0.0, 5.601, 0.0], [-0.000831, -0.05586, 49.121662]], "positions": [[1.336891, 1.488751, 49.120457], [1.337419, 1.544453, 8.052987], [1.337117, 1.544295, 16.107179], [4.092154, 1.375516, 8.053842], [4.091852, 1.375358, 16.108034], [1.508543, 4.225326, 0.000349], [1.508241, 4.225168, 8.054541], [1.507939, 4.22501, 16.108733], [4.262976, 4.056231, 8.055396], [4.262674, 4.056073, 16.109588], [0.000341, 0.001111, 2.077484], [3.9e-05, 0.000953, 10.131676], [-0.000263, 0.000795, 18.185868], [2.799824, 2.799605, 2.041899], [2.799522, 2.799447, 10.096091], [2.79922, 2.799289, 18.150283], [1.390807, 1.409159, 4.028055], [1.390505, 1.409001, 12.082247], [1.390203, 1.408843, 20.136439], [4.235692, 1.43478, 4.027456], [4.23539, 1.434622, 12.081648], [4.235088, 1.434464, 20.13584], [1.365005, 4.166062, 4.026736], [1.364703, 4.165904, 12.080928], [1.364401, 4.165746, 20.13512], [4.20989, 4.191683, 4.026136], [4.209588, 4.191525, 12.080328], [4.209286, 4.191367, 20.13452], [5.600356, -0.001269, 5.976707], [5.600054, -0.001427, 14.030899], [2.800873, 2.801236, 6.012293], [2.800571, 2.801078, 14.066485], [2.800269, 2.80092, 22.120677], [0.0, 0.0, 0.0], [5.600698, -0.000158, 8.054192], [5.600396, -0.000316, 16.108384], [2.800198, 2.800342, 8.054192], [2.799896, 2.800184, 16.108384], [5.600849, -7.9e-05, 4.027096], [5.600547, -0.000237, 12.081288], [5.600245, -0.000395, 20.13548], [2.800349, 2.800421, 4.027096], [2.800047, 2.800263, 12.081288], [2.799745, 2.800105, 20.13548], [2.80054, -0.000188, 2.055146], [2.800238, -0.000346, 10.109338], [2.799936, -0.000504, 18.16353], [0.000159, 2.800326, 2.075475], [-0.000143, 2.800168, 10.129667], [5.600555, 2.80001, 18.183859], [2.800158, 3e-05, 5.999046], [2.799856, -0.000128, 14.053238], [5.600538, 2.800516, 5.978717], [5.600236, 2.800358, 14.032909], [5.599934, 2.8002, 22.087101], [1.085998, 1.709001, 24.189919], [1.085998, 1.691947, 32.489191], [1.085998, 1.674893, 40.788463], [3.886498, 1.082103, 24.257773], [3.886498, 1.065049, 32.557045], [3.886498, 1.047995, 40.856317], [3.887329, 1.086801, 0.033927], [1.712841, 4.509501, 24.189919], [1.712841, 4.492447, 32.489191], [1.71284, 4.475393, 40.788463], [4.51334, 3.882603, 24.257773], [4.51334, 3.865549, 32.557045], [4.51334, 3.848495, 40.856317], [4.514171, 3.887301, 0.033927], [0.054765, -0.008961, 26.298664], [0.054765, -0.026015, 34.597936], [0.054765, -0.043069, 42.897208], [2.744074, 2.791539, 26.298664], [2.744074, 2.774485, 34.597936], [2.744074, 2.757431, 42.897208], [1.712841, 1.073576, 28.407409], [1.712841, 1.056522, 36.706681], [1.71284, 1.039468, 45.005953], [4.51334, 1.700474, 28.339555], [4.51334, 1.68342, 36.638827], [4.51334, 1.666366, 44.938099], [1.085998, 3.874076, 28.407409], [1.085998, 3.857022, 36.706681], [1.085998, 3.839968, 45.005953], [3.886498, 4.500974, 28.339555], [3.886498, 4.48392, 36.638827], [3.886498, 4.466866, 44.938099], [5.544574, -0.000434, 22.149028], [5.544574, -0.017488, 30.4483], [5.544574, -0.034542, 38.747572], [5.544574, -0.051596, 47.046844], [2.855265, 2.783012, 30.4483], [2.855265, 2.765958, 38.747572], [2.855266, 2.748904, 47.046844], [5.60017, -0.004698, 24.223846], [5.60017, -0.021752, 32.523118], [5.60017, -0.038806, 40.82239], [2.79967, 2.795802, 24.223846], [2.79967, 2.778748, 32.523118], [2.79967, 2.761694, 40.82239], [2.8005, 2.8005, -0.0], [5.60017, -0.013225, 28.373482], [5.60017, -0.030279, 36.672754], [5.60017, -0.047333, 44.972026], [2.79967, 2.787275, 28.373482], [2.79967, 2.770221, 36.672754], [2.79967, 2.753167, 44.972026], [2.789112, -0.008961, 26.298664], [2.789112, -0.026015, 34.597936], [2.789112, -0.043069, 42.897208], [0.009726, 2.791539, 26.298664], [0.009726, 2.774485, 34.597936], [0.009726, 2.757431, 42.897208], [2.810226, -0.000434, 22.149028], [2.810226, -0.017488, 30.4483], [2.810226, -0.034542, 38.747572], [2.810226, -0.051596, 47.046844], [5.589612, 2.783012, 30.4483], [5.589612, 2.765958, 38.747572], [5.589612, 2.748904, 47.046844]]}, "structure_after_relaxing_A": {"symbols": ["O", "O", "O", "O", "O", "O", "O", "O", "O", "O", "O", "O", "O", "O", "O", "O", "O", "O", "O", "O", "O", "O", "O", "O", "O", "O", "O", "O", "O", "O", "O", "O", "O", "Hf", "Hf", "Hf", "Ti", "Ti", "Ti", "Ti", "Ti", "Ti", "Ti", "Ti", "Ba", "Ba", "Ba", "Sr", "Sr", "Sr", "Ba", "Ba", "Sr", "Sr", "Sr", "O", "O", "O", "O", "O", "O", "O", "O", "O", "O", "O", "O", "O", "O", "O", "O", "O", "O", "O", "O", "O", "O", "O", "O", "O", "O", "O", "O", "O", "O", "O", "O", "O", "O", "O", "O", "O", "O", "O", "Sn", "Sn", "Sn", "Sn", "Sn", "Sn", "Sn", "Sn", "Sn", "Sn", "Sn", "Sn", "Sn", "Sr", "Sr", "Sr", "Sr", "Sr", "Sr", "Sr", "Sr", "Sr", "Sr", "Sr", "Sr", "Sr"], "cell": [[5.601, 0.0, 0.0], [0.0, 5.601, 0.0], [-0.000831, -0.05586, 49.121662]], "positions": [[1.112415, 1.658325, 49.118841], [1.337419, 1.544453, 8.052987], [1.329902, 1.551203, 16.112954], [4.092154, 1.375516, 8.053842], [4.084662, 1.368738, 16.117956], [1.693273, 4.481338, -0.114554], [1.508241, 4.225168, 8.054541], [1.515491, 4.23112, 16.11348], [4.262976, 4.056231, 8.055396], [4.269206, 4.048263, 16.118885], [0.011499, 0.007869, 2.076179], [3.9e-05, 0.000953, 10.131676], [0.005086, -0.002498, 18.205979], [2.789876, 2.804171, 2.090706], [2.799522, 2.799447, 10.096091], [2.79227, 2.798662, 18.163643], [1.399701, 1.403057, 4.055998], [1.390505, 1.409001, 12.082247], [1.421907, 1.374971, 20.179061], [4.247233, 1.446401, 4.047887], [4.23539, 1.434622, 12.081648], [4.246635, 1.442634, 20.153504], [1.357054, 4.159998, 4.053013], [1.364703, 4.165904, 12.080928], [1.357768, 4.156417, 20.171194], [4.203848, 4.202025, 4.046143], [4.209588, 4.191525, 12.080328], [4.178648, 4.220403, 20.162951], [5.599037, -0.001032, 5.984432], [5.600054, -0.001427, 14.030899], [2.803284, 2.802949, 6.026191], [2.800571, 2.801078, 14.066485], [2.819616, 2.792494, 22.102152], [0.002543, 0.006767, -0.043282], [5.600698, -0.000158, 8.054192], [5.600657, -0.001057, 16.122448], [2.800198, 2.800342, 8.054192], [2.799093, 2.799583, 16.112241], [5.604441, 0.005882, 4.030227], [5.600547, -0.000237, 12.081288], [5.601748, -0.000509, 20.181287], [2.801831, 2.805659, 4.059343], [2.800047, 2.800263, 12.081288], [2.803436, 2.799784, 20.146714], [2.804773, 0.004036, 2.090717], [2.800238, -0.000346, 10.109338], [2.800927, -0.001689, 18.182884], [0.005673, 2.805514, 2.1488], [-0.000143, 2.800168, 10.129667], [5.601736, 2.799153, 18.19176], [2.800831, 0.001027, 6.011162], [2.799856, -0.000128, 14.053238], [5.601235, 2.802175, 5.999515], [5.600236, 2.800358, 14.032909], [5.599892, 2.801406, 22.057262], [1.078996, 1.714051, 24.159572], [1.085998, 1.691947, 32.489191], [1.089041, 1.674515, 40.779496], [3.880808, 1.073459, 24.197792], [3.886498, 1.065049, 32.557045], [3.888968, 1.050509, 40.844877], [3.915625, 1.13204, -0.088289], [1.721557, 4.515825, 24.158236], [1.712841, 4.492447, 32.489191], [1.711793, 4.474428, 40.778653], [4.519239, 3.875459, 24.196612], [4.51334, 3.865549, 32.557045], [4.512929, 3.851613, 40.847141], [4.499645, 3.897001, 0.031828], [0.037659, -0.012868, 26.272904], [0.054765, -0.026015, 34.597936], [0.056347, -0.039106, 42.877132], [2.761993, 2.789742, 26.26983], [2.744074, 2.774485, 34.597936], [2.74887, 2.76083, 42.879753], [1.715232, 1.071332, 28.380857], [1.712841, 1.056522, 36.706681], [1.716799, 1.043211, 44.970335], [4.517615, 1.704044, 28.325669], [4.51334, 1.68342, 36.638827], [4.516874, 1.668728, 44.924124], [1.084273, 3.871855, 28.381405], [1.085998, 3.857022, 36.706681], [1.089329, 3.842782, 44.979841], [3.883006, 4.504795, 28.327368], [3.886498, 4.48392, 36.638827], [3.892154, 4.469566, 44.910645], [5.580154, -0.006086, 22.11398], [5.550882, -0.018075, 30.438969], [5.544574, -0.034542, 38.747572], [5.572604, -0.049577, 47.005017], [2.849365, 2.78155, 30.438406], [2.855265, 2.765958, 38.747572], [2.845796, 2.759187, 47.009128], [5.60168, -0.006187, 24.195395], [5.60017, -0.021752, 32.523118], [5.601459, -0.037338, 40.812448], [2.799563, 2.794223, 24.186043], [2.79967, 2.778748, 32.523118], [2.801425, 2.76277, 40.814098], [2.806217, 2.807938, -0.027628], [5.599726, -0.01308, 28.356695], [5.60017, -0.030279, 36.672754], [5.605096, -0.043881, 44.941203], [2.80091, 2.787494, 28.35458], [2.79967, 2.770221, 36.672754], [2.80353, 2.756739, 44.948154], [2.793945, -0.007521, 26.26834], [2.789112, -0.026015, 34.597936], [2.791118, -0.042503, 42.875966], [0.006697, 2.793304, 26.266842], [0.009726, 2.774485, 34.597936], [0.011553, 2.758898, 42.882993], [2.802597, 0.000884, 22.06873], [2.807711, -0.015617, 30.43953], [2.810226, -0.034542, 38.747572], [2.810709, -0.052044, 46.984646], [5.592407, 2.78474, 30.439259], [5.589612, 2.765958, 38.747572], [5.599971, 2.751185, 47.031929]]}}, "run_times": ["r²SCAN relaxation of a strained layer in the DFT code, 4 runs (20 atoms): 46 to 93 s each on 16 vCPUs (AMD EPYC, Intel Xeon).", "r²SCAN bands and permittivity of a strained layer in the DFT code, 2 runs (20 atoms): 60 to 225 s each on 16 vCPUs (AMD EPYC, Intel Xeon).", "r²SCAN, HSE06, dielectric-dependent hybrid and spin–orbit levels of a strained layer in the DFT code, 2 runs (20 atoms): 120 to 548 s each on 16 vCPUs (AMD EPYC, Intel Xeon).", "r²SCAN relaxation of the superlattice (120 atoms): 282 s on 16 vCPUs (Intel Xeon)."]}